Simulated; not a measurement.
{"formula": "GdCu2ScO2Se2", "space_group": "P4mm", "property": "refractive index and optical absorption", "method": {"name": "r²SCAN by independent particles, moved to HSE06's gap, without excitons, local fields, phonons or spin–orbit coupling", "program": "dft", "known_error": "We have no test on magnets, and in our tests on 54 other crystals with direct gaps over 1.2 eV, it missed the refractive index measured below the gap by 3% on average."}, "notes": ["In a magnet one shift for all transitions is crude, and those within an ion's own shell, which colour many such crystals, are missing. r²SCAN misplaces the f levels of Gd, so the transitions from or to them are unreliable.", "The onsets share the error of HSE06's gap. In our tests on 80 compounds of Cu or Ag, HSE06 missed the measured gap by 0.35 eV on average, and was usually too narrow.", "The remaining notes are on the crystal's structure and ground state.", "The gap in r²SCAN is typically 20 to 30% too narrow, by our tests.", "r²SCAN can choose the wrong magnetic order, or give one to a crystal that really has none."], "structure": {"cell": {"a": 3.797, "c": 8.742}, "sites": [["Gd", "1a", 0, 0, 0], ["Cu", "2c", 0.5, 0, 0.3726], ["Sc", "1b", 0.5, 0.5, 0.754], ["O", "2c", 0.5, 0, 0.8573], ["Se", "1a", 0, 0, 0.554], ["Se", "1b", 0.5, 0.5, 0.1822]], "relaxed_in": "r²SCAN", "starting_structure": "a calculated one from the Open Quantum Materials Database"}, "values": {"refractive_index_at_long_wavelengths": 2.71, "electronic_permittivity": 7.36, "refractive_index_at_589_nm": 2.97, "refractive_index_at_589_nm_by_polarisation": {"across c": 3.02, "along c": 2.89}, "birefringence_at_long_wavelengths": 0.063, "birefringence_at_589_nm": 0.13, "abbe_number": null, "onset_of_direct_absorption_at_1_per_μm_eV": 2.43, "onset_above_band_gap_eV": 0.32, "onset_of_direct_absorption_at_10_per_μm_eV": 2.89, "direct_absorption_at_589_nm_per_μm": 0, "efficiency_of_an_ideal_solar_cell_0.5_μm_thick_by_direct_absorption_percent": 11.8}, "ground_state": {"method": "r²SCAN", "program": "dft", "energy_above_hull_meV_per_atom": 57, "magnetic_order": "antiferromagnetic"}, "notes_on_the_results": {"notes": ["Every transition is moved up by 0.79 eV, which makes the least direct gap 2.11 eV, as in HSE06. That is also its band gap.", "The transition across r²SCAN's least direct gap is forbidden or nearly so: its Kane energy 2|p|²/m is under 0.01 eV. The first transition at that point whose mean Kane energy is 1 eV or more lies 0.28 eV higher.", "Direct absorption that is under 1 per μm, but can still matter in a thick piece, begins at the least direct gap of 2.11 eV.", "Some polarisation reaches 1 per μm at 2.41 eV, and at 2.93 eV all of them do, a spread of 0.52 eV. By axis, it is first reached at 2.41 eV across c and 2.93 eV along c.", "Up to 9 eV, the mean ε₂, smoothed by 0.1 eV, has peaks of 6.0 at 3.3 eV, 7.5 at 4.0 eV, 7.8 at 4.9 eV and 9.9 at 6.7 eV.", "The mean index rises by 0.3198 from 656 to 486 nm, for an Abbe number of 6.2, which doesn't count, since the crystal absorbs at or near those wavelengths.", "Sunlight (AM1.5G) offers 12.3 mA/cm² above the band gap of 2.11 eV, of which a film 500 nm thick on a mirror, with no reflection at its front, absorbs 7.1. With only the radiative loss of a perfect absorber with that gap, a film's efficiency would be 11.8%."]}, "run_times": {"this_property": ["HSE06 single point with band energies (16 atoms, 32 k-points, bands at 1 k-point, spin-polarised): 58 s on 16 vCPUs (Intel Xeon).", "r²SCAN single point with independent-particle optics (16 atoms, 150 k-points, 75-point k-mesh for the optics, 198 bands, k·p interpolation between the k-points, spin-polarised): 5.8 min on 4 vCPUs (Intel Xeon).", "r²SCAN single point with independent-particle optics (16 atoms, 150 k-points, 1 k-point for the optics, 56 empty bands, spin-polarised): 1.8 min on 4 vCPUs (Intel Xeon).", "Together these used 46 vCPU-minutes."]}}